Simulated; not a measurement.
{"formula": "Ba2LaAg5Se6", "space_group": "C2/m", "property": "Seebeck coefficient against doping and temperature", "of": {"carriers": "holes"}, "method": {"name": "Boltzmann equation at a constant relaxation time, on HSE06's bands with spin–orbit coupling, as our own script fitted them to its levels and r²SCAN's", "program": "The DFT code and BoltzTraP2 26.3.1", "known_error": "In our only tests with gaps over 1 eV in r²SCAN, on three oxides and TiCoSb, whose gaps reach 2.2 eV, it fell short of all 14 measured coefficients, typically by a third. Our checks add no k-points between the lines that a note describes, so a value can occasionally be off by several times what they show, above all where many bands cross near an edge, as in a supercell."}, "notes": ["Each mass is that of one parabolic band with as many holes and the same conductivity or Seebeck coefficient.", "The values without an axis are for grains of all orientations side by side. In so low a symmetry the axes are the conductivity's principal ones, which are found anew at each doping and temperature.", "While one sign of carrier conducts, the coefficient depends on how the relaxation time changes with energy, and not on its length. The second set of values has scattering in proportion to the density of states, which in doped crystals missed measurements by more, nearly always falling short, and sometimes had the wrong sign.", "Doping only moves the Fermi level in the static crystal's bands, which is crude at 10²¹ per cm³. Phonon drag and polarons are left out, and whether the crystal can be so doped or so heated isn't calculated.", "The remaining notes are on the crystal's structure and ground state.", "r²SCAN+rVV10 puts Cu's and Ag's filled d levels too high, so such a compound's gap is typically 0.6 to 1.1 eV too narrow, and can close."], "caution": "Some of these results are doubtful; see the notes after them.", "structure": {"cell": {"a": 14.328, "b": 4.417, "c": 11.49, "beta": 92.95}, "sites": [["Ag", "2a", 0, 0, 0], ["Ag", "4i", 0.0253, 0, 0.2529], ["Ag", "4i", 0.3668, 0, 0.0318], ["Ba", "4i", 0.2484, 0, 0.7136], ["La", "2d", 0, 0.5, 0.5], ["Se", "4i", 0.1366, 0, 0.449], ["Se", "4i", 0.1627, 0, 0.096], ["Se", "4i", 0.4189, 0, 0.2546]], "relaxed_in": "r²SCAN+rVV10", "starting_structure": "a calculated one, made by putting other elements into a structure from the Materials Project or the Crystallography Open Database and relaxing it with the learned potential PET-OMat"}, "values": {"net_doping_per_cm3": [1e+18, 1e+19, 1e+20, 1e+21], "seebeck_coefficient_microvolt_per_K": {"300 K": [452, 260, 104, 42], "600 K": [565, 369, 189, 84], "900 K": [645, 448, 259, 123]}, "seebeck_coefficient_with_scattering_by_density_of_states_microvolt_per_K": {"300 K": [385, 193, 42, -6], "600 K": [484, 287, 104, 0], "900 K": [550, 353, 162, 24]}, "seebeck_coefficient_by_axis_microvolt_per_K": {"best conducting": {"300 K": [450, 258, 104, 38], "600 K": [566, 370, 190, 80], "900 K": [644, 447, 258, 118]}, "second": {"300 K": [454, 261, 98, 41], "600 K": [560, 363, 183, 86], "900 K": [641, 444, 256, 127]}, "third": {"300 K": [460, 268, 112, 71], "600 K": [571, 374, 191, 98], "900 K": [654, 456, 269, 137]}}, "conductivity_over_relaxation_time_1e18_per_ohm_m_s": {"300 K": [0.04, 0.38, 3.0, 12], "600 K": [0.026, 0.26, 2.2, 12], "900 K": [0.019, 0.18, 1.7, 11]}, "conductivity_over_relaxation_time_by_axis_1e18_per_ohm_m_s": {"best conducting": {"300 K": [0.077, 0.74, 5.8, 25], "600 K": [0.051, 0.51, 4.4, 23], "900 K": [0.036, 0.36, 3.3, 22]}, "second": {"300 K": [0.026, 0.25, 2.0, 7.8], "600 K": [0.017, 0.17, 1.4, 7.3], "900 K": [0.012, 0.12, 1.1, 6.9]}, "third": {"300 K": [0.015, 0.15, 1.3, 4.5], "600 K": [0.011, 0.11, 0.95, 5.0], "900 K": [0.0079, 0.078, 0.73, 5.0]}}, "undoped_seebeck_coefficient_microvolt_per_K": {"900 K": -421}, "undoped_seebeck_coefficient_with_scattering_by_density_of_states_microvolt_per_K": {"900 K": -572}, "undoped_seebeck_coefficient_by_axis_microvolt_per_K": {"best conducting": {"900 K": -415}, "second": {"900 K": -717}, "third": {"900 K": 559}}, "undoped_conductivity_over_relaxation_time_1e18_per_ohm_m_s": {"900 K": 3.2e-05}, "undoped_conductivity_over_relaxation_time_by_axis_1e18_per_ohm_m_s": {"best conducting": {"900 K": 6.3e-05}, "second": {"900 K": 2.7e-05}, "third": {"900 K": 7.8e-06}}, "undoped_carriers_of_each_sign_per_cm3": {"900 K": 570000000000000.0}, "fermi_level_below_the_valence_band_top_eV": {"300 K": [-0.07, -0.01, 0.08, 0.26], "600 K": [-0.22, -0.1, 0.04, 0.24], "900 K": [-0.4, -0.22, -0.03, 0.21]}, "conductivity_mass_in_electron_masses": {"300 K": [0.71, 0.74, 0.93, 2.3], "600 K": [1.1, 1.1, 1.3, 2.4], "900 K": [1.5, 1.5, 1.7, 2.5]}, "seebeck_mass_in_electron_masses": {"300 K": [0.73, 0.74, 0.81, 1.4], "600 K": [0.87, 0.88, 0.94, 1.5], "900 K": [1.1, 1.1, 1.1, 1.5]}, "highest_power_factor_over_relaxation_time_1e10_W_per_m_K2_s": {"300 K": 3.5, "600 K": null, "900 K": 17}, "doping_at_that_power_factor_per_cm3": {"300 K": 5e+19, "600 K": null, "900 K": 1e+21}, "seebeck_coefficient_at_that_power_factor_microvolt_per_K": {"300 K": 146, "600 K": null, "900 K": 123}, "gap_of_these_bands_eV": 1.93}, "ground_state": {"method": "r²SCAN+rVV10", "program": "dft", "energy_above_hull_meV_per_atom": 0, "magnetic_order": "none"}, "notes_on_the_results": {"notes": ["The bands are r²SCAN's, corrected by a fit to HSE06's own levels at 36 k-points. Near the edges the fit misses a point that is left out of it by about 6 meV, on average.", "The bands have a gap of 1.93 eV, against a gap of 1.51 eV in r²SCAN with spin–orbit coupling. HSE06 places f bands only roughly, so these results would be unreliable if the narrow f bands of La lay near a band edge, which this calculation doesn't tell.", "Within 0.3 eV of their top, the valence bands have maxima at Γ (one valley) and at Γ (one valley, 0.24 eV lower).", "The sums count the calculated bands' states within 1.2 eV of the band edges, with BoltzTraP2's limit on the Fermi function's argument (fd._FD_XMAX) set to 60. For the second set, our script finds the mean squared velocity at each energy in bins of 0.005 meV, on up to eight randomly shifted k-meshes.", "BoltzTraP2 interpolated the bands from 930 k-points that symmetry leaves distinct, and misses further points near the edges by about 1 meV. The crystal's lattice planes lie up to 11.5 Å apart, so each k-point near a band edge was put on a line of 16 across the zone, at right angles to those planes. As a check, the sums were repeated with lines of half as many, and with a Fourier series that is smoother from one line to the next, each time with other random shifts. That changes the given tables of Seebeck coefficients and conductivities by 2% or less, with a coefficient's size taken as at least 86 μV/K and at most 500. Any that it changes by over 5%, or doesn't give, is null, as is an axis's coefficient wherever its conductivity is. So is any mass or power factor that rests on one, or itself changes by over 10%, or whose best doping isn't settled.", "The undoped values hang on the gap, and the coefficient above all on the assumption that electrons and holes have the same relaxation time. At 900 K they hold only for a perfect crystal, since a real one's defects can outnumber so few carriers. At 300 and 600 K so few carriers cross the gap that they aren't given.", "The highest power factor is sought among the dopings of 10¹⁷ to 10²¹ per cm³ that give the coefficient the carriers' own sign, and leave the Fermi level within 0.5 eV of the gap. At 900 K it is still rising at one of those limits."]}, "run_times": {"this_property": ["r²SCAN single point, 2 runs (14 atoms): 13 s (24 k-points) and 24 s (108 k-points) on 4 vCPUs (AMD EPYC).", "r²SCAN single point with band energies (14 atoms, 24 k-points, bands at 63 k-points): 12 s on 16 vCPUs (AMD EPYC).", "r²SCAN single point with band energies (14 atoms, 24 k-points, bands at 10 k-points): 13 s on 4 vCPUs (AMD EPYC).", "r²SCAN+SOC single point with band energies, 7 runs (14 atoms, 24 k-points): from 19 s (bands at 6 k-points) to 46 s (bands at 35 k-points) on 16 vCPUs (AMD EPYC), summing to 4.2 min.", "Gaussian-process model of a hybrid's correction to the bands, 3 runs: 1 to 2 s each on 4 vCPUs (AMD EPYC), summing to 5 s.", "HSE06+SOC single point with band energies, 5 runs (14 atoms, 15 k-points, bands at 6 k-points, light settings): 98 s to 1.8 min each on 32 vCPUs (AMD EPYC), summing to 8.5 min.", "r²SCAN+SOC single point with band energies, 11 runs (14 atoms, 24 k-points): from 55 s (bands at 64 k-points) to 2.8 min (bands at 65 k-points) on 16 vCPUs (Intel Xeon), summing to 22 min.", "BoltzTraP2, band interpolation and Boltzmann transport, 3 runs (14 atoms, 11 bands): from 14 s (470 irreducible k-points) to 23 s (930 irreducible k-points) on 4 vCPUs (AMD EPYC), summing to 58 s.", "BoltzTraP2, band interpolation and search for valleys (14 atoms, 11 bands, 227 irreducible k-points): 4 s on 4 vCPUs (AMD EPYC).", "Together these used 12 vCPU-hours."]}}